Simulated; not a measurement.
{"formula": "AuAlSe2", "space_group": "Ibam", "property": "electronic permittivity and Born charges", "method": {"name": "HSE06 perturbation theory, with the ions held, on the structure from r²SCAN+rVV10", "program": "dft", "known_error": "In our tests of HSE06 on 19 crystals without moments, the electronic permittivity was typically 2% from the measured one, and at worst 35% too low."}, "notes": ["The indices and the reflectance, at normal incidence, hold well below the gap and above the vibrations, and the polarisability is by Clausius and Mossotti's relation. A single permittivity is a mean over directions, and the single index and the reflectance follow from the mean electronic permittivity. The principal indices are listed lowest first, and the birefringence is their spread.", "Tensors have x along a and y in the plane of a and b, and a Born tensor is that of the atom at its site's listed position, with a row for each direction of the field.", "The structure's stability wasn't tested in HSE06.", "The values leave out spin–orbit coupling.", "The remaining notes are on the crystal's structure and ground state.", "The gap in r²SCAN+rVV10 is typically 20 to 30% too narrow, by our tests.", "With spin–orbit coupling a gap in r²SCAN+rVV10 is usually too narrow, so it needn't be nearer the real one than the gap without."], "caution": "The crystal's structure or ground state is in some doubt; see the notes after the results.", "values": {"electronic_permittivity": 6.47, "refractive_index": 2.54, "principal_refractive_indices": [2.325, 2.639, 2.654], "birefringence": 0.329, "reflectance_below_the_gap": 0.19, "electronic_polarisability_Å3_per_formula_unit": 14.8, "electronic_permittivity_tensor": [[7.04, 0, 0], [0, 5.4, 0], [0, 0, 6.96]], "born_charges_e": [{"site": "Au", "mean": 0.54, "tensor": [[0.8, -0.41, 0], [-0.34, 0.36, 0], [0, 0, 0.45]]}, {"site": "Al", "mean": 2.37, "tensor": [[2.63, 0, 0], [0, 1.35, 0], [0, 0, 3.13]]}, {"site": "Se", "mean": -1.45, "tensor": [[-1.72, 0.56, 0], [0.19, -0.85, 0], [0, 0, -1.79]]}]}, "structure": {"cell": {"a": 6.598, "b": 9.407, "c": 6.189}, "sites": [["Au", "4c", 0, 0, 0], ["Al", "4b", 0.5, 0, 0.25], ["Se", "8j", 0.1911, 0.3551, 0]], "relaxed_in": "r²SCAN+rVV10", "starting_structure": "a guess, made by putting other elements into another crystal's structure, and relaxing or resizing it with learned potentials"}, "ground_state": {"method": "r²SCAN+rVV10", "program": "dft", "energy_above_hull_meV_per_atom": 1, "magnetic_order": "none"}, "notes_on_the_results": {"notes": ["Light that passes straight through the layers has indices of 2.639 and 2.654, which differ by 0.015.", "The remaining notes are on the crystal's structure and ground state.", "Only estimates put some other structures of this formula higher, so one may still be lower. They rest partly on a stored DFT result in the DFT code's r²SCAN+D4, shifted by a fit to the scale of the DFT code's r²SCAN+rVV10, and partly on a structure that a learned potential relaxed, and DFT didn't."]}, "run_times": {"this_property": ["HSE06 single point (8 atoms, 3×3×3 k-mesh): 10 s on 16 vCPUs (AMD EPYC).", "HSE06 DFPT permittivity and Born charges with their ground state (8 atoms, 3×3×3 k-mesh, 6×6×6 k-mesh for the field's response in a reduced basis, 8×8×8 k-mesh for the sum of the electric susceptibility, 2×2×2 k-mesh for the exact exchange in that response): 13 min on 16 vCPUs (AMD EPYC).", "Together these used 3.6 vCPU-hours."]}}